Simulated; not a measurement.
{"formula": "Dy4GaSbS9", "space_group": "Aea2", "property": "relaxed structure and ground state", "method": {"name": "BLYP", "program": "our DFT code", "in_general": "The crystal is relaxed with density functional theory in our DFT code, a plane-wave PAW code, using BLYP, a GGA functional, with spin. DFT starts from a learned potential's guess (PET-MAD or PET-OMat) where that lies near the starting structure, and from the starting structure too where the guess goes far. A few collinear magnetic orders are tried wherever a moment survives, and the relaxation keeps the starting symmetry unless such an order lowers it. All this is at 0 K, for perfectly ordered crystals, without zero-point energy, spin–orbit coupling, a Hubbard U or long-range dispersion forces.", "caveats": ["Holding 4f in the core can leave false steps in formation energy against La and Lu, which keep it in the valence. We haven't measured them in BLYP. A frozen 4f shell overstates the lanthanides' contraction. In our r²SCAN tests against measured cells, insulators' volumes were typically 2% too large with Pr or Nd and 1 to 2% too small with Dy to Tm, against 0.5% too large with Y, La or Lu.", "Our PAW files hold the 4f electrons of Dy in the core, as those of a trivalent ion, so its 4f moments and levels are left out unless a method treats that shell by name."]}, "notes": ["Dy is calculated as trivalent, with its 4f electrons held in the core, so their moment and levels are left out. Its PAW file is pslibrary's, regenerated by Quantum ESPRESSO 7.5's atomic code with an added f projector that was set by agreement with VASP.", "Holding 4f in the core can leave false steps in formation energy against La and Lu, which keep it in the valence. We haven't measured them in BLYP. A frozen 4f shell overstates the lanthanides' contraction. In our r²SCAN tests against measured cells, insulators' volumes were typically 2% too large with Pr or Nd and 1 to 2% too small with Dy to Tm, against 0.5% too large with Y, La or Lu."], "structure": {"cell": {"a": 13.777, "b": 14.272, "c": 14.605}, "sites": [["Dy", "8b", 0.0954, 0.1678, 0], ["Dy", "8b", 0.105, 0.1082, 0.4632], ["Dy", "8b", 0.2007, 0.1598, 0.7255], ["Dy", "8b", 0.1947, 0.3872, 0.4955], ["Ga", "8b", 0.0853, 0.3918, 0.2273], ["Sb", "8b", 0.1168, 0.4208, 0.7716], ["S", "4a", 0, 0, 0.0052], ["S", "4a", 0, 0, 0.6343], ["S", "8b", 0.0268, 0.1885, 0.8151], ["S", "8b", 0.0724, 0.2578, 0.5735], ["S", "8b", 0.0865, 0.0931, 0.2697], ["S", "8b", 0.0992, 0.4098, 0.9416], ["S", "8b", 0.1853, 0.2969, 0.1351], ["S", "8b", 0.1952, 0.4781, 0.3175], ["S", "8b", 0.2446, 0.2277, 0.3943], ["S", "8b", 0.2424, 0.0567, 0.0735]], "relaxed_in": "BLYP", "starting_structure": "a measured one from the Crystallography Open Database", "before_relaxation": {"space_group": "Aea2", "cell": {"a": 13.476, "b": 13.81, "c": 14.011}, "sites": [["Dy", "8b", 0.1007, 0.1714, 0], ["Dy", "8b", 0.1037, 0.1111, 0.448], ["Dy", "8b", 0.183, 0.1655, 0.717], ["Dy", "8b", 0.1869, 0.3905, 0.4901], ["Ga", "8b", 0.0917, 0.3945, 0.2268], ["Sb", "8b", 0.113, 0.4199, 0.7597], ["S", "4a", 0, 0, 0.0085], ["S", "4a", 0, 0, 0.6344], ["S", "8b", 0.0104, 0.1956, 0.8212], ["S", "8b", 0.0681, 0.2534, 0.5738], ["S", "8b", 0.0818, 0.0944, 0.2499], ["S", "8b", 0.0991, 0.4103, 0.9335], ["S", "8b", 0.1902, 0.301, 0.1311], ["S", "8b", 0.1966, 0.4888, 0.3156], ["S", "8b", 0.2453, 0.2338, 0.3845], ["S", "8b", 0.2485, 0.0574, 0.0693]]}}, "values": {"volume_Å3_per_atom": 23.93, "density_g_per_cm3": 5.23, "formation_energy_eV_per_atom": -1.569, "band_gap_eV": 2.2, "least_direct_gap_eV": 2.2, "magnetic_order_without_4f_moments": "none"}, "measured": ["Measured at an unlisted temperature: a = 13.476 Å, b = 13.810 Å and c = 14.011 Å (Chen et al., Journal of the American Chemical Society, 2011; COD 4105843). The relaxed volume is 10.1% larger. In the measured cell, the relaxed fractional coordinates put every atom within 0.30 Å of its measured place. One Dy atom's nearest neighbours in the measured crystal include S at 2.81 Å, and in the relaxed one those two lie 3.16 Å apart."], "notes_on_the_results": {"notes": ["Relaxed Dy₄GaSbS₉: space group Aea2, 60 atoms in the primitive cell, 23.93 Å³ per atom, 5.23 g/cm³", "Neighbours: Dy1 has 7 S (6 at 2.73 to 2.97 and 1 at 3.56 Å) [2 more S at 4.04 to 4.08 Å]. Dy2 has 7 S (6 at 2.71 to 2.85 and 1 at 3.27 Å). Dy3 and Dy4 have 7 S at 2.75 to 3.16 Å [more S from 3.82 Å]. Ga has 4 S at 2.31 to 2.37 Å [GaS₄ tetrahedron, angles 104 to 115°]. Sb has 4 S at 2.49 to 2.81 Å [SbS₄, all to one side, with angles of 83 to 161°]. S1 has 4 Dy (2 at 2.73 and 2 at 3.13 Å, the nearest two 177° apart). S2 has 2 Ga at 2.37 Å (110° apart) and 2 Dy at 3.27 Å. S3 has 1 Ga at 2.31 Å and 2 Dy at 2.76 and 2.88 Å. S4 has 4 Dy (3 at 2.71 to 2.76 and 1 at 3.16 Å). S5 has 2 Sb at 2.49 and 2.81 Å and 2 Dy at 2.85 and 3.15 Å. S6 has 1 Sb at 2.50 Å and 4 Dy (3 at 2.84 to 2.96 and 1 at 3.56 Å). S7 has 1 Ga at 2.35 Å and 3 Dy (1 at 2.84, 1 at 2.92 and 1 at 2.97 Å). S8 has 1 Ga at 2.36 Å, 1 Sb at 2.80 Å and 2 Dy at 2.91 and 2.92 Å. S9 and S10 have 4 Dy at 2.75 to 2.82 Å. The shortest Dy–Sb distance is 3.87 Å, Ga–Ga 3.88 Å and Sb–Sb 3.93 Å.", "Formation energy: −1.569 eV per atom, from hcp Dy (space group P6_3/mmc), α-Ga (space group Cmce), rhombohedral Sb (space group R-3m) and orthorhombic S₈ (space group Fddd).", "Magnetism: no moments survive from a start with parallel spins. Dy's 4f moment is left out, since its 4f electrons are held in the core.", "Band gap (BLYP): 2.20 eV, direct, at the zone-boundary point k = (0, 0, 1). The valence bands are as high at a point near k = (0.33, 0, 1), to within 0.01 eV. Here k is in the reciprocal axes of the conventional cell."]}, "run_times": {"this_calculation": ["The learned potential PET-OMat, first guess at the structure, which DFT may not use (60 atoms): 9 s on 4 vCPUs (Intel Xeon).", "Our DFT code, BLYP single point, 2 runs (60 atoms): 64 s (8 k-points, spin-polarised) and 1.9 min (32 k-points) on 16 vCPUs (AMD EPYC).", "Our DFT code, BLYP relaxation (60 atoms, 8 k-points, 10 steps): 3.9 min on 16 vCPUs (AMD EPYC).", "Our DFT code, BLYP single point with band energies, 2 runs (60 atoms, 8 k-points): 2.3 min (bands at 16 k-points) and 5.2 min (bands at 26 k-points) on 16 vCPUs.", "Together these used 3.9 vCPU-hours."]}}